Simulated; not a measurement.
{"formula": "CsTl2MoCl8", "space_group": "P2/m", "property": "band gap", "method": {"name": "HSE06, without phonons or spin–orbit coupling", "program": "dft", "known_error": "In our one test on a magnet of a 4d or 5d metal HSE06's gap was about 2 eV wider than the measured one, and in 44 magnetic insulators of 3d metals it missed by 0.7 eV on average."}, "notes": ["Whether the gap is direct is judged in the zone of the magnetic cell, which is twice as large as the crystal's primitive cell and folds its bands.", "Spin–orbit coupling, which is left out, may narrow or close this gap.", "In our tests on 202 insulators with thallium, it took 0.15 eV off the gap in the median, and up to 1.0.", "An atomic sphere holds only a third to three quarters of a 4d or 5d ion's spin.", "The remaining notes are on the crystal's structure and ground state.", "r²SCAN+U+rVV10 can choose the wrong magnetic order, or give one to a crystal that really has none."], "caution": "The crystal's structure or ground state is in some doubt; see the notes after the results.", "values": {"band_gap_eV": 0.48, "gap_type": "direct", "least_direct_gap_eV": 0.48, "band_gap_with_spin_orbit_eV": null, "sizes_of_the_largest_moments_within_atomic_spheres_μB": {"Mo": 1.71, "Tl": 0.18}}, "structure": {"cell": {"a": 5.915, "b": 9.195, "c": 7.058, "beta": 116.31}, "sites": [["Cs", "1a", 0, 0, 0], ["Tl", "2l", 0.5, 0.2489, 0.5], ["Mo", "1b", 0, 0.5, 0], ["Cl", "2m", 0.3642, 0, 0.6673], ["Cl", "2n", 0.4525, 0.5, 0.2156], ["Cl", "4o", 0.0253, 0.3138, 0.7636]], "relaxed_in": "r²SCAN+U+rVV10 (U = 2.7 eV on Mo)", "starting_structure": "a calculated one from the Alexandria database"}, "ground_state": {"method": "r²SCAN+U+rVV10", "program": "dft", "energy_above_hull_meV_per_atom": 114, "band_gap_eV": 0.26, "band_gap_with_spin_orbit_eV": 0.26, "magnetic_order": "antiferromagnetic"}, "notes_on_the_results": {"notes": ["HSE06 with spin–orbit coupling isn't set up here for magnets. The change that the coupling makes in r²SCAN+U+rVV10 would leave a gap of 0.48 eV, but what it does to this partly filled shell there needn't hold in HSE06.", "The remaining notes are on the crystal's structure and ground state.", "The gap in r²SCAN+U+rVV10 may be too narrow, but a U on Mo or W can also open a gap in a crystal that is really a metal."]}, "run_times": {"this_property": ["HSE06 single point with band energies, 3 runs (24 atoms, 12 k-points, bands at 8 k-points, spin-polarised): 76 to 81 s each on 32 vCPUs (Intel Xeon), summing to 3.9 min.", "PBEsol+U single point, 6 runs (24 atoms, 4 k-points, spin-polarised): 15 to 19 s each on 4 vCPUs (Intel Xeon), summing to 1.7 min.", "PBEsol+U search for the lowest filling of the orbitals (24 atoms, 4 k-points, spin-polarised, light settings): 26 s on 4 vCPUs (Intel Xeon).", "Together these used 2.2 vCPU-hours."]}}